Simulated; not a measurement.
{"formula": "K2TlNiF6", "space_group": "R-3", "property": "electric field gradients and quadrupole couplings", "method": {"name": "r²SCAN+U (U = 2.4 eV on Ni)", "program": "our DFT code", "known_error": "In our tests on 74 crystals, none a known magnet or with a U, 83 quadrupole couplings lay typically 10% from the measured ones, but small ones can be far off, and in four salts with nearly degenerate d orbitals Fe's Mössbauer splittings were mostly 1.6 to 3 times too large."}, "notes": ["The gradients are for atoms at rest. Vzz is the tensor's principal value of largest size. A coupling is the size of eQVzz/h, for the isotope's tabulated quadrupole moment Q (Stone, IAEA, INDC(NDS)-0833, 2021). A site's number counts its element's sites in the structure's order.", "Spin–orbit coupling is left out, which can move the gradients at and beside Tl. In our tests it moved some heavy elements' by next to nothing, and Bi's in Bi₂Se₃ by over half.", "The gradient at Ni is less sure than the known error says. In our repeats of gradients over 0.3 × 10²¹ V/m² that passed our other checks, our DFT code's and VASP's sizes differed by over a quarter at 17 of 48 sites of Ni and 12 of 44 of Ir, against 4% of all others.", "We haven't compared a gradient at Tl1 and Tl2 with measurement, so the known error doesn't cover it.", "The gradients are those of the magnetic state, whose order, uneven filling of the orbitals or slight distortion can give a site a gradient or an asymmetry that the structure's symmetry forbids. Where it makes a site's atoms differ, the largest is given. An NQR line leaves out the hyperfine field of that order, which would split it.", "The remaining notes are on the crystal's structure and ground state.", "In our tests on five chlorides and bromides, the gap in r²SCAN with a U was up to 1.5 eV too narrow. We have tested no fluoride, whose gap may be several eV too narrow.", "r²SCAN+U can choose the wrong magnetic order, or give one to a crystal that really has none."], "caution": "The crystal's structure or ground state is in some doubt; see the notes after the results.", "structure": {"cell": {"a": 6.093, "c": 29.726}, "sites": [["K", "6c", 0, 0, 0.1189], ["K", "6c", 0, 0, 0.361], ["Tl", "3a", 0, 0, 0], ["Tl", "3b", 0, 0, 0.5], ["Ni", "6c", 0, 0, 0.2432], ["F", "18f", 0.0207, 0.4448, 0.8693], ["F", "18f", 0.0421, 0.4339, 0.3869]], "relaxed_in": "r²SCAN+U (U = 2.4 eV on Ni)", "starting_structure": "a calculated one from the Open Quantum Materials Database"}, "values": {"sites": {"K1": {"Vzz_1e21_V_per_m2": 0.6, "asymmetry": 0.0, "Vzz_axis": "along c", "isotope": "39K", "quadrupole_coupling_size_MHz": 0.869, "highest_NQR_line_MHz": 0.435}, "K2": {"Vzz_1e21_V_per_m2": 0.77, "asymmetry": 0.0, "Vzz_axis": "along c", "isotope": "39K", "quadrupole_coupling_size_MHz": 1.12, "highest_NQR_line_MHz": 0.561}, "Tl1": {"Vzz_1e21_V_per_m2": -4.18, "asymmetry": 0.0}, "Tl2": {"Vzz_1e21_V_per_m2": 15.4, "asymmetry": 0.0}, "Ni": {"Vzz_1e21_V_per_m2": 0.36, "asymmetry": 0.01, "isotope": "61Ni", "quadrupole_coupling_size_MHz": 1.41, "highest_NQR_line_MHz": 0.705}, "F1": {"Vzz_1e21_V_per_m2": 13.0, "asymmetry": 0.03}, "F2": {"Vzz_1e21_V_per_m2": 6.69, "asymmetry": 0.11}}}, "ground_state": {"method": "r²SCAN+U", "program": "our DFT code", "energy_above_hull_meV_per_atom": 83, "magnetic_order": "antiferromagnetic"}, "notes_on_the_results": {"notes": ["The remaining notes are on the crystal's structure and ground state.", "The crystal's relaxation began in space group I4/m with 10 atoms in the primitive cell, and didn't keep that symmetry.", "Against the structure on which the magnetic orders were first compared, the lowest one's relaxation shifts atoms by up to 0.59 Å."]}, "run_times": {"this_property": ["Our DFT code, r²SCAN+U single point with electric field gradients (40 atoms, 60 k-points, spin-polarised): 3.3 min on 16 vCPUs (Intel Xeon)."]}}